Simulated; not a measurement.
{"formula": "Cs2Zn(SO4)2·6H2O", "space_group": "P2_1/c", "property": "refractive index and optical absorption", "method": {"name": "r²SCAN by independent particles, moved to HSE06's gap, without excitons, local fields, phonons or spin–orbit coupling", "program": "dft", "known_error": "In our tests on 54 crystals with direct gaps over 1.2 eV, it missed the refractive index measured below the gap by 3% on average, while Abbe numbers were about a quarter too high, and absorption near the edge was often only half the measured."}, "notes": ["The onsets share the error of HSE06's gap. In our tests on 19 crystals other than halides to which it gave over 6 eV, HSE06 missed the measured gap, mostly an edge of absorption, by 0.65 eV on average, and was usually too narrow.", "The remaining notes are on the crystal's structure and ground state.", "The gap in r²SCAN is typically 20 to 30% too narrow, by our tests."], "structure": {"cell": {"a": 6.368, "b": 12.782, "c": 9.282, "beta": 106.84}, "sites": [["Cs", "4e", 0.355, 0.1449, 0.629], ["Zn", "2a", 0, 0, 0], ["H", "4e", 0.0163, 0.6826, 0.653], ["H", "4e", 0.0741, 0.5961, 0.7775], ["H", "4e", 0.0876, 0.1295, 0.2352], ["H", "4e", 0.3085, 0.6392, 0.5235], ["H", "4e", 0.3178, 0.0992, 0.2091], ["H", "4e", 0.333, 0.5603, 0.4026], ["S", "4e", 0.2587, 0.6455, 0.1048], ["O", "4e", 0.0104, 0.1089, 0.8277], ["O", "4e", 0.0579, 0.6818, 0.1415], ["O", "4e", 0.1616, 0.1128, 0.1592], ["O", "4e", 0.1993, 0.5789, 0.969], ["O", "4e", 0.2941, 0.5645, 0.4972], ["O", "4e", 0.3867, 0.7373, 0.0813], ["O", "4e", 0.3971, 0.5832, 0.2332]], "relaxed_in": "r²SCAN", "starting_structure": "a calculated one from the Materials Project"}, "values": {"refractive_index_at_long_wavelengths": 1.52, "electronic_permittivity": 2.32, "refractive_index_at_589_nm": 1.53, "refractive_index_at_589_nm_by_polarisation": {"at 32° from a": 1.53, "along b": 1.53, "at 15° from c": 1.54}, "birefringence_at_long_wavelengths": 0.01, "birefringence_at_589_nm": 0.01, "abbe_number": 80, "onset_of_direct_absorption_at_1_per_μm_eV": 7.97, "onset_above_band_gap_eV": 1.2, "onset_of_direct_absorption_at_10_per_μm_eV": 8.82, "direct_absorption_at_589_nm_per_μm": 0, "efficiency_of_an_ideal_solar_cell_0.5_μm_thick_by_direct_absorption_percent": 0.0}, "measured": ["Measured: refractive index 1.5048 (at 589 nm, middle principal value, 298 K).", "Measured: refractive index 1.5199 (single crystal, at 434 nm, greatest principal value).", "Measured: refractive index 1.5151 (single crystal, at 434 nm, middle principal value).", "Measured: refractive index 1.5064 (single crystal, at 671 nm, greatest principal value).", "Measured: refractive index 1.4998 (single crystal, at 656 nm, least principal value).", "Measured: size of the birefringence 0.0071 (monoclinic Tutton's salt, single crystal, at 589 nm)."], "ground_state": {"method": "r²SCAN", "program": "dft", "energy_above_hull_meV_per_atom": 0, "magnetic_order": "none"}, "notes_on_the_results": {"notes": ["Every transition is moved up by 1.19 eV, which makes the least direct gap 6.77 eV, as in HSE06. That is also its band gap, to within 0.02 eV.", "The transition across r²SCAN's least direct gap, at Γ, is forbidden or nearly so: its Kane energy 2|p|²/m is under 0.01 eV. The first transition at that point whose mean Kane energy is 1 eV or more lies 1.78 eV higher.", "Direct absorption that is under 1 per μm, but can still matter in a thick piece, begins at the least direct gap of 6.77 eV.", "Some polarisation reaches 1 per μm at 7.92 eV, and at 8.03 eV all of them do, a spread of 0.11 eV. The first polarisation lies at 48° from c and the last at 16° from c, 64° apart.", "Up to 14 eV, the mean ε₂, smoothed by 0.1 eV, has a peak of 2.3 at 11.5 eV."]}, "run_times": {"this_property": ["HSE06 single point with band energies (62 atoms, 8 k-points, bands at 5 k-points): 29 s on 32 vCPUs (AMD EPYC).", "r²SCAN single point with independent-particle optics (62 atoms, 36 k-points, 18-point k-mesh for the optics, 313 bands, k·p interpolation between the k-points): 65 s on 16 vCPUs (AMD EPYC).", "r²SCAN single point with independent-particle optics (62 atoms, 36 k-points, 1 k-point for the optics, 116 empty bands): 37 s on 16 vCPUs (AMD EPYC).", "Together these used 43 vCPU-minutes."]}}